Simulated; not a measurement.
{"formula": "LiGaSeS", "space_group": "Cc", "property": "effective masses", "method": {"name": "r²SCAN without spin–orbit coupling or phonons, as the bare bands' conductivity masses, averaged over each edge's carriers at 300 K", "program": "The DFT code and BoltzTraP2 26.3.1", "known_error": "In our tests against HSE06 with spin–orbit coupling, r²SCAN's mean masses were 8% off for the electrons of 12 semiconductors and 13% off for the holes of nine, which were mostly too light."}, "notes": ["A carrier's mass is the harmonic mean over directions.", "The distance to the next band is the least at one k-point, among the states within 0.1 eV of the edge.", "The remaining notes are on the crystal's structure and ground state.", "The gap in r²SCAN is typically 20 to 30% too narrow, by our tests."], "values": {"electron_mass_mₑ": 0.35, "electron_masses_by_direction_mₑ": {"at 10° from c": 0.33, "along b": 0.35, "at 10° from the normal to the bc plane": 0.37}, "electron_density_of_states_mass_mₑ": 0.33, "effective_density_of_conduction_states_at_300_K_per_cm3": 4.8e+18, "conduction_bottom_at": "Γ", "distance_to_the_next_conduction_band_eV": 0.48, "hole_mass_mₑ": 0.88, "hole_masses_by_direction_mₑ": {"along c": 0.45, "along b": 1.2, "normal to the bc plane": 2.6}, "hole_density_of_states_mass_mₑ": 1.0, "effective_density_of_valence_states_at_300_K_per_cm3": 2.6e+19, "valence_top_at": "Γ", "distance_to_the_next_valence_band_eV": 0.16}, "structure": {"cell": {"a": 8.097, "b": 8.101, "c": 6.591, "beta": 126.92}, "sites": [["Li", "4a", 0, 0.1366, 0], ["Ga", "4a", 0.0169, 0.3803, 0.5002], ["Se", "4a", 0.1463, 0.1323, 0.7499], ["S", "4a", 0.1263, 0.3884, 0.2504]], "relaxed_in": "r²SCAN", "starting_structure": "a calculated one, made by putting other elements into a structure from the Materials Project or the Crystallography Open Database and relaxing it with the learned potential PET-OMat"}, "ground_state": {"method": "r²SCAN", "program": "dft", "energy_above_hull_meV_per_atom": 3, "magnetic_order": "none"}, "run_times": {"this_property": ["r²SCAN single point with band energies (8 atoms, 60 k-points, bands at 88 k-points): 36 s on 4 vCPUs (Intel Xeon).", "r²SCAN single point with band energies, 4 runs (8 atoms, 60 k-points): from 9 s to 18 s (both of those: bands at 320 k-points) on 16 vCPUs, summing to 55 s.", "BoltzTraP2, band interpolation and Boltzmann transport (8 atoms, 5 bands, 615 irreducible k-points): 7 s on 4 vCPUs (AMD EPYC).", "Together these used 18 vCPU-minutes."]}}